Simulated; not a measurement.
{"formula": "Ba2TeSe", "space_group": "R-3m", "property": "Seebeck coefficient against doping and temperature", "of": {"carriers": "electrons"}, "method": {"name": "Boltzmann equation at a constant relaxation time, on r²SCAN's bands with spin–orbit coupling and without rVV10", "program": "The DFT code and BoltzTraP2 26.3.1", "known_error": "In our only tests with gaps over 1 eV in r²SCAN, on three oxides and TiCoSb, whose gaps reach 2.2 eV, it fell short of all 14 measured coefficients, typically by a third."}, "notes": ["BoltzTraP2 interpolated the bands from 202 k-points that symmetry leaves distinct, and misses further points near the edges by about 1 meV.", "Each mass is that of one parabolic band with as many electrons and the same conductivity or Seebeck coefficient.", "The values without an axis are for grains of all orientations side by side.", "While one sign of carrier conducts, the coefficient depends on how the relaxation time changes with energy, and not on its length. The second set of values has scattering in proportion to the density of states, which in doped crystals missed measurements by more, nearly always falling short, and sometimes had the wrong sign.", "The highest power factor is sought among the dopings of 10¹⁷ to 10²¹ per cm³ that give the coefficient the carriers' own sign, and leave the Fermi level within 0.5 eV of the gap.", "Doping only moves the Fermi level in the static crystal's bands, which is crude at 10²¹ per cm³. Phonon drag and polarons are left out, and whether the crystal can be so doped or so heated isn't calculated.", "The remaining notes are on the crystal's structure and ground state.", "The gap in r²SCAN+rVV10 is typically 20 to 30% too narrow, by our tests.", "With spin–orbit coupling a gap in r²SCAN+rVV10 is usually too narrow, so it needn't be nearer the real one than the gap without."], "caution": "Some of these results are doubtful; see the notes after them.", "values": {"net_doping_per_cm3": [1e+18, 1e+19, 1e+20, 1e+21], "seebeck_coefficient_microvolt_per_K": {"300 K": [-494, -298, -124, -31], "600 K": [-584, -387, -198, -62], "900 K": [-638, -440, -247, -90]}, "seebeck_coefficient_with_scattering_by_density_of_states_microvolt_per_K": {"300 K": [-444, -251, -90, -18], "600 K": [-536, -339, -155, -38], "900 K": [-588, -391, -201, -58]}, "seebeck_coefficient_by_axis_microvolt_per_K": {"a": {"300 K": [-494, -298, -124, -32], "600 K": [-584, -387, -198, -62], "900 K": [-638, -440, -247, -90]}, "c": {"300 K": [-494, -298, -124, -31], "600 K": [-584, -387, -198, -63], "900 K": [-638, -440, -247, -91]}}, "conductivity_over_relaxation_time_1e18_per_ohm_m_s": {"300 K": [0.069, 0.69, 6.8, 61], "600 K": [0.067, 0.67, 6.7, 61], "900 K": [0.066, 0.66, 6.5, 61]}, "conductivity_over_relaxation_time_by_axis_1e18_per_ohm_m_s": {"a": {"300 K": [0.07, 0.7, 6.9, 62], "600 K": [0.068, 0.68, 6.7, 62], "900 K": [0.066, 0.66, 6.6, 61]}, "c": {"300 K": [0.068, 0.68, 6.7, 60], "600 K": [0.066, 0.66, 6.6, 60], "900 K": [0.065, 0.65, 6.4, 60]}}, "undoped_seebeck_coefficient_microvolt_per_K": {"900 K": -482}, "undoped_seebeck_coefficient_with_scattering_by_density_of_states_microvolt_per_K": {"900 K": -481}, "undoped_seebeck_coefficient_by_axis_microvolt_per_K": {"a": {"900 K": -434}, "c": {"900 K": -591}}, "undoped_conductivity_over_relaxation_time_1e18_per_ohm_m_s": {"900 K": 0.00012}, "undoped_conductivity_over_relaxation_time_by_axis_1e18_per_ohm_m_s": {"a": {"900 K": 0.00013}, "c": {"900 K": 0.00011}}, "undoped_carriers_of_each_sign_per_cm3": {"900 K": 1300000000000000.0}, "fermi_level_above_the_conduction_band_bottom_eV": {"300 K": [-0.08, -0.02, 0.07, 0.34], "600 K": [-0.22, -0.1, 0.04, 0.33], "900 K": [-0.38, -0.2, -0.01, 0.32]}, "conductivity_mass_in_electron_masses": {"300 K": [0.41, 0.41, 0.41, 0.46], "600 K": [0.42, 0.42, 0.42, 0.46], "900 K": [0.43, 0.43, 0.43, 0.46]}, "seebeck_mass_in_electron_masses": {"300 K": [1.0, 1.0, 1.0, 1.0], "600 K": [1.0, 1.0, 1.0, 1.1], "900 K": [1.0, 1.0, 1.0, 1.1]}, "highest_power_factor_over_relaxation_time_1e10_W_per_m_K2_s": {"300 K": 10, "600 K": 29, "900 K": 52}, "doping_at_that_power_factor_per_cm3": {"300 K": 9e+19, "600 K": 2e+20, "900 K": 5e+20}, "seebeck_coefficient_at_that_power_factor_microvolt_per_K": {"300 K": -133, "600 K": -135, "900 K": -134}, "gap_of_these_bands_eV": 1.79}, "structure": {"cell": {"a": 4.81, "c": 23.646}, "sites": [["Ba", "6c", 0, 0, 0.2451], ["Te", "3a", 0, 0, 0], ["Se", "3b", 0, 0, 0.5]], "relaxed_in": "r²SCAN+rVV10", "starting_structure": "a calculated one from the Alexandria database"}, "ground_state": {"method": "r²SCAN+rVV10", "program": "dft", "energy_above_hull_meV_per_atom": 12, "magnetic_order": "none"}, "notes_on_the_results": {"notes": ["The bands have a gap of 1.79 eV, against a gap of 2.01 eV without spin–orbit coupling.", "Within 0.3 eV of their bottom, the conduction bands have minima at the zone-boundary point k = (0, 0.5, 1) (3 valleys). Here k is in the reciprocal axes of the conventional cell. Valleys with a barrier of under 15 meV between them count as one.", "The undoped values hang on the gap, and the coefficient above all on the assumption that electrons and holes have the same relaxation time. At 900 K they hold only for a perfect crystal, since a real one's defects can outnumber so few carriers. At 900 K the coefficient can be tens of μV/K off, since the sums count no state over 18 kT from the Fermi level. At 300 and 600 K the gap is too wide for the sums to give them."]}, "run_times": {"this_property": ["r²SCAN single point, 2 runs (4 atoms): 5 s (64 k-points) and 7 s (256 k-points) on 4 vCPUs (AMD EPYC).", "r²SCAN single point with band energies, 2 runs (4 atoms, 64 k-points): 6 s (bands at 9 k-points) and 9 s (bands at 48 k-points) on 4 vCPUs (AMD EPYC).", "r²SCAN+SOC single point with band energies (4 atoms, 64 k-points, bands at 35 k-points): 17 s on 4 vCPUs (Intel Xeon).", "r²SCAN+SOC single point with band energies, 2 runs (4 atoms, 64 k-points): 10 s (bands at 99 k-points) and 11 s (bands at 108 k-points) on 16 vCPUs (AMD EPYC).", "BoltzTraP2, band interpolation and Boltzmann transport (4 atoms, 4 bands, 202 irreducible k-points): 3 s on 4 vCPUs (Intel Xeon).", "BoltzTraP2, band interpolation and search for valleys (4 atoms, 4 bands, 202 irreducible k-points): 2 s on 4 vCPUs (Intel Xeon).", "Together these used 8.9 vCPU-minutes."]}}